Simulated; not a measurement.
{"formula": "ScMo2O6", "space_group": "P2_1", "property": "Bader charges", "method": {"name": "r²SCAN+U (U = 2.7 eV on Mo), with Bader's analysis of the density", "program": "our DFT code", "known_error": "In our tests on over 100 crystals, our DFT code's and VASP's mean charges of an element differed by 0.01 e in the median, and by about 0.3 e at most, in perchlorates, where our DFT code's match a calculation with all the electrons."}, "notes": ["Sites are numbered by element in the order of the structure's list, and are given only where an element's atoms differ by 0.05 e or more.", "A Bader charge is not an oxidation state: in a salt it's usually smaller, and in an alloy it also counts how the atoms share the space.", "Our own script averages the atoms' charges, and gives any maximum of the density on a bond between two like atoms of a non-metal or metalloid to those atoms.", "The remaining notes are on the crystal's structure and ground state.", "The gap in r²SCAN+U may be too narrow, but a U on Mo or W can also open a gap in a crystal that is really a metal.", "r²SCAN+U can choose the wrong magnetic order, or give one to a crystal that really has none.", "With a U, an order of the d orbitals can distort a crystal far more than it really does."], "caution": "The crystal's structure or ground state is in some doubt; see the notes after the results.", "structure": {"cell": {"a": 5.673, "b": 4.685, "c": 7.884, "beta": 92.06}, "sites": [["Sc", "2a", 0.2471, 0, 0.4994], ["Mo", "2a", 0.0832, 0.512, 0.8347], ["Mo", "2a", 0.425, 0.5086, 0.1751], ["O", "2a", 0.0547, 0.6817, 0.6106], ["O", "2a", 0.1237, 0.3132, 0.0638], ["O", "2a", 0.2161, 0.7904, 0.2497], ["O", "2a", 0.2885, 0.201, 0.7392], ["O", "2a", 0.3945, 0.7162, 0.9367], ["O", "2a", 0.4472, 0.3162, 0.3897]], "relaxed_in": "r²SCAN+U (U = 2.7 eV on Mo)", "starting_structure": "a calculated one from the Open Quantum Materials Database"}, "values": {"mean_charges_e": {"Sc": 2.14, "Mo": 2.54, "O": -1.21}, "charges_of_unlike_sites_e": {"Mo1": 2.43, "Mo2": 2.66, "O1": -1.25, "O2": -1.21, "O3": -1.17, "O4": -1.2, "O5": -1.18, "O6": -1.22}, "mean_basin_volumes_Å3": {"Sc": 8.4, "Mo": 10.1, "O": 12.7}}, "ground_state": {"method": "r²SCAN+U", "program": "our DFT code", "energy_above_hull_meV_per_atom": 33, "magnetic_order": "antiferromagnetic"}, "notes_on_the_results": {"notes": ["The remaining notes are on the crystal's structure and ground state.", "The crystal's relaxation began in space group P2_1/c with 18 atoms in the primitive cell, and didn't keep that symmetry.", "A U works against bonds between atoms of Mo or W, and favours moments in their place: in our tests with r²SCAN, it removed the pairs of MoO₂'s measured structure, and took the real La₂Mo₂O₇ from 9 to 67 meV per atom above the hull. Here such atoms have moments and lie near enough to bond, so those moments, the structure and any gap may be false, and the crystal may seem more stable than it is."]}, "run_times": {"this_property": ["Our DFT code, r²SCAN+U single point with Bader charges (36 atoms, 100 k-points, spin-polarised): 96 s on 16 vCPUs (AMD EPYC)."]}}